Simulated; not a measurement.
{"subject": "Diffusion of one Hf adatom at a B step (with a triangular microfacet) of Zn(0001)", "series": ["Adatoms at a B step (with a triangular microfacet) of Zn(0001), in which the adatom changes", "Hf adatoms at a B step (with a triangular microfacet) of metals' close-packed faces, in which the substrate's metal changes"], "substrate": "The cell has Zn₁₀₈ and one adatom, in 7.78 × 18.63 Å at 90°, and is 25.9 Å high. It was cut from the hcp crystal (a = 2.594 Å in r²SCAN+rVV10, and r²SCAN+rVV10's c/a of 1.881), with close-packed rows along x, and its lowest 54 atoms are held. The slab is the vicinal (1 0 -1 8) face, whose straight steps have no kinks and lie only four or five rows apart. The clean slab was relaxed in each semilocal method, also from one random shake, which found nothing lower by over 0.02 eV. No other reconstruction was tried, whatever the real face does.", "method": {"r²SCAN+rVV10": "Plane-wave PAW in the DFT code, with a cutoff of 450 eV (the middle of a smooth one), 4 × 2 k-points shifted off Γ, Gaussian smearing of 0.15 eV extrapolated to zero, and a dipole correction. Sites and saddles were run without spin, unless a test of each found a lower magnetic state. Each site and saddle is converged to 0.03 eV/Å on DFT's own forces, and each saddle's DFT curvature along its path is negative or nearly zero, unless a doubt says otherwise. Forces had an SCF tolerance of 1e-6 eV an atom, which is looser than the default. Each energy had the default, and the program's search for lower electronic states.", "PBEsol": "Converged in the same way at its own lattice constant (+0.1%), with a cutoff of 420 eV. r²SCAN+rVV10's points didn't give its barriers, so it had a search of its own, from those paths.", "RPBE": "Converged in the same way at its own lattice constant (+3.2%), with a cutoff of 420 eV. r²SCAN+rVV10's points didn't give its barriers, so it had a search of its own, from those paths.", "search": "The learned potential PET-MAD-S v1.6.0 and then PET-OMAD-S v1.0.0, corrected to this case's 28 r²SCAN+rVV10 points, proposed the structures. From 18 unlike places it found 2 sites and traced 1 path between sites. Exchange with the surface's atoms isn't covered. Every energy here is DFT's, but which sites a saddle joins, and the stability of each point in other directions, rest on that corrected potential.", "left_out": "The energies have no zero-point or thermal part, and no spin–orbit coupling. The cell is neutral, and the surface has no defects but those named."}, "known_errors": ["Against 5 measured barriers along steps, r²SCAN+rVV10's median error is 35% (0.27 eV), and against 10 measured Ehrlich–Schwoebel barriers it is 0.15 eV (120% of their mean size), with 0.68 eV the worst. PBEsol's are 39% and 136%, and RPBE's 30% and 98%. Always guessing the median measured value would err by 18% and 0.05 eV (44%), so both miss our marks. It was noticed afterwards that one measured descent probably counts from a trap at the step's brink. Counted so, r²SCAN+rVV10's median error falls to 0.10 eV (85%), which still misses. Real steps have kinks, at which descent can be easier. On flat faces, mostly of metals, r²SCAN+rVV10's barriers have a median error of 26% against 87 measurements, which misses our mark of 20%.", "Against 26 measured adsorption energies of metal atoms, nearly all on metals, r²SCAN+rVV10's median error is 26% (0.53 eV; always guessing the measured median gives 15%), and it binds too strongly in 21. That misses our mark of 10%.", "A harder search from other starts, begun on another potential, was made for 7 random cases of this sort (1 slower one had not ended, and may do worse). It changed none of 27 barriers by over 0.03 eV, and 1 more had a value in only one of the searches. Rearranged structures are only met by chance, and it met one over 0.1 eV below the usual search's lowest in none of those cases.", "In 4 random cases at steps, one more layer with a finer k-mesh and more vacuum changed barriers by a mean of 0.02 eV (4% of their mean size) and at most 0.05 eV, and adsorption energies by a mean of 0.01 eV (1% or less of their mean size) and at most 0.01 eV. It changed one case's Ehrlich–Schwoebel barriers by more, from +0.09 to -0.06 eV by a hop, and from -0.07 to -0.16 by exchange. Wider terraces weren't tried. "], "meanings": "An adsorption energy is from the clean slab and the free atom, and is negative where the atom binds. The terrace's hop runs along the step, between the first and second rows behind the edge's own. A barrier for descending counts from the lowest site at the brink, or from the terrace's if the brink has none. An Ehrlich–Schwoebel barrier is the descent's saddle less that of the terrace's hop. In an exchange the adatom takes the place of an atom of the edge, and pushes it out to the step's foot. Exchange on the terrace and along the foot isn't covered, though on some (100) faces it is the terrace's easier move.", "doubts": ["Some of these results are doubtful; see the notes after them."], "energies_eV": {"adsorption energy in the rearranged structure": {"r²SCAN+rVV10": -5.782}}, "not_found": ["r²SCAN+rVV10 has no barrier for hopping on the terrace, as it didn't converge on a saddle at the top of the path.", "RPBE has no barrier for hopping on the terrace, as it didn't converge on a saddle at the top of the path.", "r²SCAN+rVV10 has no barrier for hopping along the step's foot, as its search found no stable site or no path for that.", "PBEsol has no barrier for hopping along the step's foot, as its search found no stable site or no path for that.", "RPBE has no barrier for hopping along the step's foot, as its search found no stable site or no path for that.", "r²SCAN+rVV10 has no barrier for descending by a hop, as its search found no stable site or no path for that.", "PBEsol has no barrier for descending by a hop, as its search found no stable site or no path for that.", "RPBE has no barrier for descending by a hop, as its search found no stable site or no path for that."], "rates_per_second": {"about": "At 25, 100, 250 and 400 °C, for crossing one copy of that saddle from the site that its barrier counts from, by transition-state theory with no tunnelling or recrossing. The prefactors haven't been checked against measurements, and an error of 0.1 eV in a barrier changes a rate 49-fold at 25 °C and 5.6-fold at 400 °C.", "hopping on the terrace": {"prefactor": "6.2e12, 7.8e12, 1.1e13, 1.4e13 (assumed to be kT/h, so these rates may be tenfold off or more)", "PBEsol": "2.2e-3, 3.5e0, 1.7e4, 2.0e6"}}, "sites_and_saddles_in_r²SCAN+rVV10": {"terrace site": {"nearest_neighbours_A": "1 Zn at 2.56, 2 Zn at 2.78, 2 Zn at 2.81, 2 Zn at 2.84", "distance_beyond_the_edge's_row_A": -2.34, "height_over_the_edge's_row_A": 2.07, "most_displaced_atom_of_the_slab": "Zn, by 0.95 Å, with its neighbours 1 Zn at 2.48, 3 Zn at 2.55, 1 Zn at 2.62, 1 Hf at 2.78 Å", "adatom's_Bader_charge_e": 1.05, "adatom's_Hirshfeld_moment_muB": 0.0, "change_in_the_work_function_eV": -0.57, "atoms_around_the_adatom_A": "Hf 0.00 0.00 0.00; Zn -0.02 0.49 -2.51; Zn -2.58 0.13 -1.02; Zn 2.58 0.13 -1.02; Zn 1.27 2.31 -0.97; Zn -1.28 2.31 -0.96; Zn -1.27 -1.85 -1.74; Zn 1.27 -1.84 -1.75"}, "rearranged structure": {"energy_over_the_terrace_site_eV": -1.558, "nearest_neighbours_A": "1 Zn at 2.65, 1 Zn at 2.67, 2 Zn at 2.71, 2 Zn at 2.82, 2 Zn at 2.87", "distance_beyond_the_edge's_row_A": 2.21, "height_over_the_edge's_row_A": -0.21, "most_displaced_atom_of_the_slab": "Zn, by 1.58 Å, with its neighbours 1 Zn at 2.48, 1 Zn at 2.50, 1 Zn at 2.51, 1 Zn at 2.53, 1 Zn at 2.63, 1 Zn at 2.67, 1 Hf at 2.71 Å", "adatom's_Bader_charge_e": 1.32, "adatom's_Hirshfeld_moment_muB": 0.0, "change_in_the_work_function_eV": -0.07, "atoms_around_the_adatom_A": "Hf 0.00 0.00 0.00; Zn 0.00 -2.65 0.11; Zn 0.00 1.47 -2.23; Zn 2.64 0.40 -0.46; Zn -2.64 0.40 -0.46; Zn 1.32 2.48 -0.16; Zn -1.32 2.48 -0.16; Zn -1.30 -0.79 -2.43; Zn 1.30 -0.79 -2.43; Zn -2.45 -2.11 -0.27; Zn 2.45 -2.11 -0.27; Zn 0.00 -3.04 -2.88"}}, "clean_surface": {"work_function_eV": {"r²SCAN+rVV10": 4.28, "PBEsol": 4.26, "RPBE": 3.95}}, "free_atom": {"moment_muB": {"r²SCAN+rVV10": 2.0, "PBEsol": 2.0, "RPBE": 2.0}}, "notes_on_the_results": {"doubts": ["At the terrace site an atom far from the adatom has moved by 0.7 Å, so its energy probably depends on the cell's size.", "At the rearranged structure an atom far from the adatom has moved by 1.2 Å, so its energy probably depends on the cell's size."]}, "run_times": ["r²SCAN+rVV10 relaxation of a bulk metal in the DFT code (2 atoms): 10 s on 8 vCPUs (AMD EPYC).", "r²SCAN+rVV10 relaxation of a clean slab (108 atoms): 412 s on 16 vCPUs (AMD EPYC).", "search for sites and paths on the learned potential PET-MAD-S v1.6.0 (109 atoms): 283 s on 8 vCPUs (Intel Xeon).", "r²SCAN+rVV10 single points that steer the search in the DFT code, 5 runs (109 atoms): 10 to 26 s each on one H100.", "search for sites and paths on the learned potential PET-OMAD-S v1.0.0, corrected to the DFT points so far, 10 runs (109 atoms): 67 to 568 s each on 8 vCPUs (AMD EPYC, Intel Xeon).", "r²SCAN+rVV10 points that settle a minimum, and its search for lower states, in the DFT code, 2 runs (109 atoms): 39 to 53 s each on one H100.", "r²SCAN+rVV10 points that settle a saddle, and its search for lower states, in the DFT code, 2 runs (109 atoms): 33 to 68 s each on one H100.", "r²SCAN+rVV10 single point of a clean slab, with the search for lower states, in the DFT code (108 atoms): 334 s on 16 vCPUs (AMD EPYC).", "r²SCAN+rVV10 states of a free atom in the DFT code (1 atoms): 61 s on 8 vCPUs (AMD EPYC).", "PBEsol relaxation of a bulk metal in the DFT code (2 atoms): 8 s on 8 vCPUs (AMD EPYC).", "PBEsol relaxation of a clean slab, 2 runs (108 atoms): 30 to 215 s each on 16 vCPUs (AMD EPYC).", "PBEsol single point of a clean slab, with the search for lower states, in the DFT code (108 atoms): 244 s on 16 vCPUs (AMD EPYC).", "PBEsol states of a free atom in the DFT code (1 atoms): 22 s on 8 vCPUs (AMD EPYC).", "PBEsol points that settle a minimum, and its search for lower states, in the DFT code, 2 runs (109 atoms): 37 to 45 s each on one H100.", "PBEsol single points that steer the search in the DFT code, 2 runs (109 atoms): 13 to 16 s each on one H100.", "PBEsol points that settle a saddle, and its search for lower states, in the DFT code, 3 runs (109 atoms): 30 to 39 s each on one H100.", "RPBE relaxation of a bulk metal in the DFT code (2 atoms): 8 s on 8 vCPUs (AMD EPYC).", "RPBE relaxation of a clean slab, 2 runs (108 atoms): 67 to 287 s each on 16 vCPUs (AMD EPYC).", "RPBE single point of a clean slab, with the search for lower states, in the DFT code (108 atoms): 259 s on 16 vCPUs (AMD EPYC).", "RPBE states of a free atom in the DFT code (1 atoms): 27 s on 8 vCPUs (AMD EPYC).", "RPBE points that settle a minimum, and its search for lower states, in the DFT code, 2 runs (109 atoms): 37 to 43 s each on one H100.", "RPBE single points that steer the search in the DFT code, 3 runs (109 atoms): 9 to 18 s each on one H100.", "search for sites and paths on the learned potential PET-OMat-S v1.0.0, corrected to the DFT points so far, 4 runs (109 atoms): 95 to 513 s each on 8 vCPUs (AMD EPYC, Intel Xeon).", "RPBE points that settle a saddle, and its search for lower states, in the DFT code, 3 runs (109 atoms): 30 to 34 s each on one H100."]}